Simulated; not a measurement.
{"formula": "Cs5As2Cl2", "space_group": "Cmce", "property": "electric field gradients and quadrupole couplings", "method": {"name": "r²SCAN+rVV10", "program": "dft", "known_error": "In our tests on 74 crystals, none a known magnet or with a U, 83 quadrupole couplings lay typically 10% from the measured ones, but small ones can be far off, and in four salts with nearly degenerate d orbitals Fe's Mössbauer splittings were mostly 1.6 to 3 times too large."}, "notes": ["The gradients are for atoms at rest. Vzz is the tensor's principal value of largest size. A coupling is the size of eQVzz/h, for the isotope's tabulated quadrupole moment Q (Stone, IAEA, INDC(NDS)-0833, 2021). A site's number counts its element's sites in the structure's order.", "The gradients are those of the magnetic state, whose order, uneven filling of the orbitals or slight distortion can give a site a gradient or an asymmetry that the structure's symmetry forbids. Where it makes a site's atoms differ, the largest is given. An NQR line leaves out the hyperfine field of that order, which would split it.", "The remaining notes are on the crystal's structure and ground state.", "r²SCAN+rVV10 can choose the wrong magnetic order, or give one to a crystal that really has none."], "caution": "Some of these results are doubtful; see the notes after them.", "structure": {"cell": {"a": 18.199, "b": 8.901, "c": 8.928}, "sites": [["Cs", "4a", 0, 0, 0], ["Cs", "16g", 0.1446, 0.1755, 0.3266], ["As", "8f", 0, 0.095, 0.595], ["Cl", "8d", 0.2027, 0, 0]], "relaxed_in": "r²SCAN+rVV10", "starting_structure": "a calculated one from the Alexandria database"}, "values": {"sites": {"Cs1": {"Vzz_1e21_V_per_m2": 4.75, "asymmetry": 0.2, "isotope": "133Cs", "quadrupole_coupling_size_MHz": 0.394, "highest_NQR_line_MHz": 0.084}, "Cs2": {"Vzz_1e21_V_per_m2": -1.98, "asymmetry": 0.92, "isotope": "133Cs", "quadrupole_coupling_size_MHz": 0.164, "highest_NQR_line_MHz": 0.032}, "As": {"Vzz_1e21_V_per_m2": -23.8, "asymmetry": 0.44, "isotope": "75As", "quadrupole_coupling_size_MHz": 179, "highest_NQR_line_MHz": 92.5}, "Cl": {"Vzz_1e21_V_per_m2": 0.55, "asymmetry": 0.15, "Vzz_axis": "along a (towards a neighbouring Cs)", "isotope": "35Cl", "quadrupole_coupling_size_MHz": 1.08, "highest_NQR_line_MHz": 0.543}}}, "ground_state": {"method": "r²SCAN+rVV10", "program": "dft", "energy_above_hull_meV_per_atom": 16, "magnetic_order": "antiferromagnetic"}, "notes_on_the_results": {"notes": ["By Löwdin's projections, Cl's p orbital along the axis of Vzz holds 1.82 electrons, and the two across it 1.82 each on average. These counts move charge from anions to cations, so they compare only between sites with like neighbours, and to about 0.03 electron. In our tests an imbalance of under 0.2 electron followed the gradient poorly.", "Where the asymmetry is near 1, Vzz's sign and axis say little.", "The remaining notes are on the crystal's structure and ground state.", "In r²SCAN+rVV10, a gap as narrow as this crystal's is often half the real one, or less."]}, "run_times": {"this_property": ["r²SCAN+rVV10 single point with electric field gradients (36 atoms, 72 k-points, spin-polarised): 4.7 min on 16 vCPUs (Intel Xeon).", "r²SCAN+rVV10 single point (36 atoms, 72 k-points, spin-polarised): 13 min on 16 vCPUs (Intel Xeon).", "Together these used 4.6 vCPU-hours."]}}